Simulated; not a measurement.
{"formula": "LuNiBi", "space_group": "F-43m", "property": "orbital make-up of the electronic states", "method": {"name": "r²SCAN, with Löwdin's projections of the states", "program": "our DFT code", "known_error": "In our tests on 61 crystals, our DFT code and VASP agreed within 0.05 eV on a centre and 1 point on a share nine times in ten, but another choice of orbitals often changes a share by 10 to 60% of itself, and typically moves a centre by 0.1 eV, or by 0.3 for an early metal's d and 0.7 for a metal's p."}, "notes": ["Our DFT code projects the states on free atoms' orbitals, made orthogonal by Löwdin's method, and our own script averages over energy, so counts and shares are approximate.", "A shell's centre is the mean energy of the middle 80% of its filled states, over all its element's atoms, and its marks are the means around their 10% and 90% points. Its count includes its share of the bonds, so a formally empty shell has one too.", "Energies are from the valence-band top, and states are counted down to −12 eV, or −17 for Lu 5d, Bi 6s and Bi 6p. A shell may have gaps between its marks, so its centre is a mean and needn't be a level. Weight in a distant band can pull a mark far out, and the centre too.", "The shares of the highest filled and the lowest empty state are means over any states that are degenerate with them. Those within 0.3 eV can differ, since a flatter band nearby can outweigh that state.", "The rest of the states lies in shells that aren't named, such as most elements' outer s, or in no orbital, as between the atoms. Most metals' empty p shells aren't projected on, so their neighbours' counts and shares take in part of that weight.", "The d shell of Lu is wide enough to take in part of the neighbours' states, so its weight in the filled states can be too high.", "r²SCAN puts Lu's filled 4f levels too high, so their centre is too shallow.", "These states are calculated without spin–orbit coupling, which would split Bi 6p and Lu 4f, and could mix or swap the make-up of the band edges.", "The remaining notes are on the crystal's structure and ground state.", "The ground state's two gaps alone don't show whether spin–orbit coupling has inverted the bands.", "Without spin–orbit coupling, the gap in r²SCAN of a compound of Pb, Bi or Po can be far wider than the real one, as it is in PbTe and Bi₂Te₃."], "values": {"filled_shells": {"Lu 5d": {"electrons_per_atom": 2.3, "centre_eV": null, "lower_mark_eV": null, "upper_mark_eV": -1.0}, "Lu 4f": {"electrons_per_atom": 14.0, "centre_eV": -5.26, "lower_mark_eV": -5.3, "upper_mark_eV": -5.2}, "Ni 3d": {"electrons_per_atom": 9.0, "centre_eV": -2.07, "lower_mark_eV": -3.2, "upper_mark_eV": -1.3}, "Bi 6s": {"electrons_per_atom": 1.6, "centre_eV": -11.85, "lower_mark_eV": -12.3, "upper_mark_eV": -9.6}, "Bi 6p": {"electrons_per_atom": 3.7, "centre_eV": -3.62, "lower_mark_eV": -5.5, "upper_mark_eV": -1.3}}, "shares_within_0.3_eV_of_the_valence_band_top_percent": {"Lu 5d": 63, "Bi 6p": 21, "Ni 3d": 10, "the rest": 6}, "shares_within_0.3_eV_of_the_conduction_band_bottom_percent": {"Lu 5d": 47, "Ni 3d": 34, "Bi 6p": 12, "Bi 6s": 1, "the rest": 6}, "shares_of_the_highest_filled_state_percent": {"Lu 5d": 74, "Bi 6p": 16, "Ni 3d": 3, "the rest": 7}, "shares_of_the_lowest_empty_state_percent": {"Lu 5d": 45, "Ni 3d": 41, "Bi 6p": 11, "the rest": 3}}, "structure": {"cell": {"a": 6.352}, "sites": [["Lu", "4a", 0, 0, 0], ["Ni", "4c", 0.25, 0.25, 0.25], ["Bi", "4b", 0.5, 0.5, 0.5]], "relaxed_in": "r²SCAN", "starting_structure": "a calculated one from the Materials Project"}, "ground_state": {"method": "r²SCAN", "program": "our DFT code", "energy_above_hull_meV_per_atom": 0, "magnetic_order": "none"}, "notes_on_the_results": {"notes": ["Part of Lu 5d lies far down, among the s bands, which pull its lower mark down to −8.9 eV, and can pull its centre too, which comes out at −2.95 eV, so neither is given as a value."]}, "run_times": {"this_property": ["Our DFT code, r²SCAN single point with density of states (3 atoms, 8×8×8 k-mesh, 15×15×15 k-mesh for the density of states): 14 s on 4 vCPUs (AMD EPYC)."]}}